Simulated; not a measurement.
{"material": "amorphous Ti₀.₉Tb₀.₁O₁.₉₅ on 4H-SiC", "family": "amorphous insulators on GaN and silicon carbide", "design": {"channel": "4H-SiC", "host": "Ti", "guest": "Tb", "share": 0.1, "nitrogen": 0}, "what": "one cell of amorphous Ti₀.₉Tb₀.₁O₁.₉₅", "formula": "Tb4Ti32O70", "method": "Quenched from the melt with the learned potential PET-MAD, which also gave the vibrations, and relaxed with its cell in r²SCAN (our DFT code). The gap with vibrations is from one snapshot, so its difference from the gap at rest is noisy. A gap is at Γ. It passes over one filled level for every 20 anions, and up to as many empty ones that are spread over fewer than ten atoms. The number of empty levels that are passed over is 1 in r²SCAN, 1 in HSE06, and in dielectric-dependent PBE0 1 at rest and 0 in the snapshot. So those four gaps may not all end on the same level. With no empty level passed over in each, and the same filled ones, the gaps would be 3.47, 4.67, 5.15 and 4.94 eV. Our DFT code is version 0.2.0, and VASP is version 6.6.1, in our patched build r10. PET-MAD gives forces in two ways, as the gradient of its energy and by a quicker direct prediction, which needn't agree with it. This cell was quenched with the gradient, and the glasses in the method's own check against measurements with the direct forces. The optical permittivity is from r²SCAN in VASP.", "check_against_measurements": {"summary": "Barriers for holes were compared with 18 photoemission values from three groups, mostly of simple oxides on GaN. A change of insulator within one group's values was 0.63 eV off, against 1.03 eV for predicting no change, but among the metal oxides alone it was hardly better than predicting no change. Barriers for electrons failed the same check (1.6 eV off, no better than no change), and oxynitrides, the interface's own dipole and the other properties are unchecked.", "properties": {"barrier for holes": {"bar": "missed, with an error in a change of 0.63 eV, where 0.5 was allowed and predicting no change gives 1.03", "least_change_taken_as_resolved": "0.65 eV"}}, "failed": {"barrier for electrons": "an error in a change of 1.63 eV, against a bar of 0.50 and 1.60 for predicting no change"}}, "known_limit": "Against 12 measured cases on GaN and SiC, ten of this method's conduction edges were within about 0.8 eV, as often high as low. MgO's was about 3 eV too low, and that of an oxide of Al and Ti 1.5 eV too high. So a change in the barrier for electrons between insulators was no better than predicting none. Where our DFT code holds a lanthanide's 4f shell in the core, it uses pslibrary's PAW files with an added f projector. That projector was set by agreement with VASP, so a repeat in VASP isn't wholly independent.", "caveats": ["The learned potential treated Tb as Y. DFT has Tb with its 4f shell in the core, so the edges leave out any 4f levels.", "By our own rule, a cell is partly crystallised if its cations' strongest Bragg peak is over half a perfect crystal's. Glassy ones have 0.15 to 0.4 of it, and some lie between.", "The hybrid's gaps of these glasses can miss those of real films by about 2 eV either way. Silica's is 9.9 eV against a measured 8.9 (Afanas'ev and Stesmans, 2000), and MgO's barriers on GaN are 2.3 eV for holes and 0.1 for electrons, against a measured 1.2 and 2.8 (Supardan and colleagues, 2019)."], "quench_ps": 14.4, "partly_crystallised": false, "density_g_cm3": 3.77, "optical_permittivity_zz": 4.543, "gap_ev": {"r2scan": 3.551, "hse06": 4.771, "dielectric_dependent_pbe0": 5.247, "dielectric_dependent_pbe0_with_vibrations": 4.939}, "cations": {"Tb": {"anions_around": 7.75, "median_bond_angstrom": 2.379}, "Ti": {"anions_around": 5.0, "median_bond_angstrom": 1.875}}, "largest_force_left_ev_angstrom": 0.03, "structure_from_learned_potential": {"lattice_angstrom": [[11.294, 0.0, 0.0], [0.0, 11.294, 0.0], [0.0, 0.0, 11.294]], "sites_fractional": [["O", 0.3174, 0.6147, 0.9948], ["O", 0.3869, 0.9748, 0.5628], ["O", 0.4621, 0.8973, 0.0547], ["O", 0.7578, 0.2487, 0.8632], ["O", 0.5195, 0.1186, 0.1741], ["O", 0.7546, 0.25, 0.6371], ["Ti", 0.2086, 0.1187, 0.2601], ["Ti", 0.5946, 0.2253, 0.8463], ["Ti", 0.6347, 0.139, 0.579], ["O", 0.9649, 0.7513, 0.9856], ["Ti", 0.7745, 0.2932, 0.025], ["O", 0.5347, 0.3269, 0.2963], ["O", 0.2065, 0.8472, 0.0008], ["Ti", 0.0113, 0.9516, 0.613], ["Ti", 0.6589, 0.6656, 0.8345], ["O", 0.1227, 0.3997, 0.9953], ["Ti", 0.51, 0.947, 0.9097], ["O", 0.9517, 0.8979, 0.4734], ["O", 0.9478, 0.5472, 0.8618], ["O", 0.5963, 0.5858, 0.338], ["Ti", 0.8376, 0.3229, 0.493], ["Ti", 0.4084, 0.5016, 0.9292], ["Ti", 0.8689, 0.5998, 0.011], ["O", 0.0929, 0.5893, 0.3684], ["O", 0.5438, 0.4524, 0.5535], ["O", 0.3018, 0.1893, 0.1307], ["Ti", 0.5466, 0.4975, 0.7031], ["O", 0.3705, 0.523, 0.7668], ["O", 0.7019, 0.7519, 0.5263], ["O", 0.7042, 0.2189, 0.4348], ["Tb", 0.7681, 0.8932, 0.3875], ["O", 0.3716, 0.3652, 0.0212], ["O", 0.0996, 0.2339, 0.1989], ["O", 0.1345, 0.6741, 0.7836], ["Ti", 0.2842, 0.7334, 0.0953], ["O", 0.9929, 0.2594, 0.8351], ["Ti", 0.0581, 0.9451, 0.3421], ["O", 0.4015, 0.9032, 0.8056], ["O", 0.7603, 0.2485, 0.1943], ["Tb", 0.5473, 0.8498, 0.6332], ["O", 0.4877, 0.1941, 0.5427], ["O", 0.7386, 0.6881, 0.9944], ["O", 0.1708, 0.9429, 0.6139], ["Ti", 0.5184, 0.4569, 0.3923], ["Ti", 0.5881, 0.9605, 0.1588], ["Ti", 0.9312, 0.1972, 0.2304], ["Tb", 0.2063, 0.8761, 0.803], ["O", 0.1558, 0.3422, 0.424], ["O", 0.2889, 0.7336, 0.6314], ["O", 0.4709, 0.1216, 0.9283], ["Ti", 0.1371, 0.3431, 0.5843], ["O", 0.6976, 0.5279, 0.7514], ["Ti", 0.5051, 0.7196, 0.3241], ["Ti", 0.808, 0.6329, 0.505], ["O", 0.8784, 0.0605, 0.8347], ["O", 0.6017, 0.2813, 0.0157], ["O", 0.2319, 0.445, 0.2173], ["O", 0.994, 0.8566, 0.7451], ["O", 0.9385, 0.6386, 0.6076], ["O", 0.2349, 0.22, 0.6088], ["O", 0.1312, 0.0489, 0.8715], ["O", 0.1181, 0.0813, 0.3963], ["Ti", 0.0574, 0.8493, 0.0812], ["Ti", 0.9642, 0.6869, 0.7544], ["O", 0.6274, 0.8522, 0.8335], ["O", 0.5222, 0.3517, 0.7883], ["O", 0.9293, 0.5799, 0.1587], ["O", 0.1529, 0.9792, 0.1992], ["O", 0.8629, 0.6925, 0.3693], ["O", 0.9738, 0.8328, 0.232], ["Ti", 0.2391, 0.5869, 0.6925], ["Ti", 0.0004, 0.1029, 0.9334], ["O", 0.7852, 0.4714, 0.4827], ["O", 0.6635, 0.9881, 0.5358], ["O", 0.3892, 0.724, 0.217], ["O", 0.1407, 0.7077, 0.161], ["O", 0.1825, 0.8418, 0.3975], ["O", 0.9694, 0.3206, 0.6058], ["Ti", 0.2134, 0.4854, 0.3789], ["O", 0.6744, 0.0332, 0.2877], ["O", 0.6767, 0.9758, 0.0308], ["Ti", 0.8802, 0.1985, 0.7281], ["O", 0.3751, 0.5226, 0.3842], ["Ti", 0.2159, 0.3372, 0.1108], ["O", 0.8097, 0.7309, 0.787], ["O", 0.9629, 0.9735, 0.0309], ["O", 0.9185, 0.2949, 0.36], ["O", 0.8111, 0.4423, 0.0151], ["O", 0.5408, 0.6716, 0.7144], ["Ti", 0.9982, 0.668, 0.2686], ["Ti", 0.6385, 0.1983, 0.2851], ["Ti", 0.0437, 0.4126, 0.861], ["Ti", 0.2886, 0.8462, 0.514], ["O", 0.1461, 0.4324, 0.7442], ["Tb", 0.8165, 0.8837, 0.9194], ["O", 0.6015, 0.0992, 0.7399], ["O", 0.94, 0.0928, 0.6219], ["O", 0.3368, 0.1264, 0.3638], ["O", 0.4434, 0.7842, 0.4599], ["O", 0.6143, 0.8234, 0.2602], ["O", 0.9204, 0.2109, 0.0538], ["Ti", 0.4532, 0.2137, 0.0601], ["O", 0.2126, 0.5031, 0.5564], ["Ti", 0.3447, 0.1284, 0.5223], ["O", 0.9181, 0.0521, 0.284], ["O", 0.5494, 0.5639, 0.9263]]}, "structure_after_r2scan": {"lattice_angstrom": [[11.314, 0.2, 0.038], [0.2, 11.156, -0.134], [0.038, -0.134, 11.478]], "sites_fractional": [["O", 0.2965, 0.5888, 0.9867], ["O", 0.3763, 0.9762, 0.5661], ["O", 0.4676, 0.9096, 0.057], ["O", 0.7544, 0.2581, 0.8641], ["O", 0.5304, 0.1245, 0.1779], ["O", 0.7618, 0.2542, 0.6335], ["Ti", 0.2134, 0.1119, 0.2601], ["Ti", 0.5936, 0.2315, 0.8484], ["Ti", 0.6394, 0.145, 0.5733], ["O", 0.9602, 0.7523, 0.9923], ["Ti", 0.7716, 0.3005, 0.0267], ["O", 0.5401, 0.329, 0.3045], ["O", 0.2016, 0.8319, 0.0048], ["Ti", 0.0026, 0.9416, 0.6177], ["Ti", 0.6555, 0.6637, 0.84], ["O", 0.1281, 0.3812, 0.9894], ["Ti", 0.512, 0.9479, 0.9138], ["O", 0.9466, 0.9061, 0.4713], ["O", 0.9574, 0.5447, 0.8684], ["O", 0.5926, 0.5901, 0.3378], ["Ti", 0.8444, 0.3252, 0.4932], ["Ti", 0.4118, 0.49, 0.9219], ["Ti", 0.866, 0.6044, 0.0117], ["O", 0.0814, 0.5808, 0.3667], ["O", 0.5403, 0.454, 0.5543], ["O", 0.3081, 0.1824, 0.1316], ["Ti", 0.5419, 0.503, 0.702], ["O", 0.3711, 0.5285, 0.7631], ["O", 0.7029, 0.7522, 0.5369], ["O", 0.7155, 0.215, 0.4338], ["Tb", 0.7622, 0.8854, 0.3904], ["O", 0.375, 0.3588, 0.0243], ["O", 0.1061, 0.2327, 0.197], ["O", 0.1354, 0.6787, 0.7792], ["Ti", 0.2702, 0.7083, 0.0922], ["O", 0.9909, 0.2597, 0.8271], ["Ti", 0.0561, 0.9508, 0.3454], ["O", 0.4031, 0.904, 0.8095], ["O", 0.7628, 0.2551, 0.1924], ["Tb", 0.5421, 0.8529, 0.635], ["O", 0.4909, 0.1949, 0.5348], ["O", 0.7327, 0.694, 0.9962], ["O", 0.1605, 0.9284, 0.6229], ["Ti", 0.5177, 0.4633, 0.3951], ["Ti", 0.5952, 0.9627, 0.1583], ["Ti", 0.9378, 0.2103, 0.2262], ["Tb", 0.2106, 0.876, 0.8092], ["O", 0.174, 0.3365, 0.4169], ["O", 0.297, 0.7297, 0.629], ["O", 0.4779, 0.123, 0.9247], ["Ti", 0.1423, 0.3448, 0.5762], ["O", 0.6896, 0.519, 0.7633], ["Ti", 0.4963, 0.7219, 0.3139], ["Ti", 0.8126, 0.6339, 0.5096], ["O", 0.8749, 0.0636, 0.8419], ["O", 0.6021, 0.2819, 0.0181], ["O", 0.2304, 0.4486, 0.2124], ["O", 0.9754, 0.8546, 0.7516], ["O", 0.9441, 0.6387, 0.6077], ["O", 0.2398, 0.2174, 0.6034], ["O", 0.134, 0.0503, 0.8787], ["O", 0.1267, 0.0828, 0.3975], ["Ti", 0.0529, 0.8489, 0.0885], ["Ti", 0.9647, 0.6817, 0.7557], ["O", 0.63, 0.8546, 0.8298], ["O", 0.5126, 0.3633, 0.8031], ["O", 0.9198, 0.5818, 0.159], ["O", 0.1545, 0.9714, 0.203], ["O", 0.8573, 0.6934, 0.3726], ["O", 0.9691, 0.8358, 0.2371], ["Ti", 0.2399, 0.5874, 0.6869], ["Ti", 0.9997, 0.106, 0.9371], ["O", 0.7806, 0.4746, 0.4919], ["O", 0.6594, 0.9883, 0.5342], ["O", 0.3859, 0.7165, 0.2007], ["O", 0.1305, 0.698, 0.1646], ["O", 0.177, 0.8369, 0.4023], ["O", 0.9795, 0.3285, 0.5895], ["Ti", 0.2133, 0.4841, 0.3742], ["O", 0.6889, 0.0312, 0.2812], ["O", 0.6812, 0.9755, 0.0302], ["Ti", 0.8723, 0.1953, 0.7376], ["O", 0.3719, 0.5277, 0.3821], ["Ti", 0.2199, 0.3327, 0.11], ["O", 0.8092, 0.7138, 0.794], ["O", 0.9662, 0.9772, 0.0313], ["O", 0.9201, 0.3091, 0.355], ["O", 0.7999, 0.4507, 0.0146], ["O", 0.5405, 0.6731, 0.7155], ["Ti", 0.9915, 0.6663, 0.269], ["Ti", 0.6486, 0.1995, 0.2857], ["Ti", 0.0537, 0.4078, 0.8564], ["Ti", 0.2838, 0.8434, 0.5145], ["O", 0.1527, 0.4295, 0.739], ["Tb", 0.8191, 0.8835, 0.9143], ["O", 0.6091, 0.1141, 0.7335], ["O", 0.9459, 0.0919, 0.6324], ["O", 0.3454, 0.1116, 0.3555], ["O", 0.4385, 0.7868, 0.452], ["O", 0.606, 0.8259, 0.2608], ["O", 0.9239, 0.2221, 0.0503], ["Ti", 0.4563, 0.2104, 0.0619], ["O", 0.2081, 0.5056, 0.5508], ["Ti", 0.3494, 0.1286, 0.5125], ["O", 0.9318, 0.0665, 0.2796], ["O", 0.536, 0.5773, 0.9315]]}, "run_times": ["r²SCAN and HSE06 on the channel's crystal in our DFT code (8 atoms): 8 s on 16 vCPUs (Intel Xeon).", "melt and quench of the insulator on the channel with PET-MAD, 10 runs (283 atoms): 989 to 1,533 s each on 16 vCPUs (AMD EPYC, Intel Xeon).", "r²SCAN relaxation of the stack in our DFT code, 10 runs (379 atoms): 213 to 399 s each on 16 vCPUs (AMD EPYC, Intel Xeon).", "melt, quench and vibrations of the glass with PET-MAD, on its energy's gradient, 6 runs (106 atoms): 2,608 to 4,984 s each on 4 vCPUs (AMD EPYC, Intel Xeon).", "r²SCAN relaxation of the glass in our DFT code, 6 runs (106 atoms): 219 to 380 s each on 16 vCPUs (AMD EPYC).", "levels of the glass in our DFT code, once with HSE06 and twice with dielectric-dependent PBE0, 6 runs (106 atoms): 284 to 649 s each on 16 vCPUs (AMD EPYC, Intel Xeon)."]}